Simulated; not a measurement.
{"formula": "Ca2PdAuN", "space_group": "P4/mmm", "property": "Mössbauer parameters", "of": {"nucleus": "197Au"}, "method": {"name": "r²SCAN", "program": "dft", "known_error": "Those of linear gold(I) were 11 to 38% too small, and those of square-planar gold(III) up to 1.9 mm/s off, most of all where the measured one is near zero. These runs use the DFT code's usual PAW data, as the ground state did."}, "notes": ["The hyperfine field rests on the calculated magnetic order, leaves out its orbital and dipolar parts, which can be as large, and isn't given as a value. It has hardly been tested at this nucleus, and may be several times off.", "Spin–orbit coupling is left out, which can move the gradients at and beside Au. In our tests it moved some heavy elements' by next to nothing, and Bi's in Bi₂Se₃ by over half.", "The gradients are those of the magnetic state, whose order, uneven filling of the orbitals or slight distortion can give a site a gradient or an asymmetry that the structure's symmetry forbids.", "The line was fitted to shifts from −1.47 to +2.45 mm/s, so one outside that range may be further off."], "caution": "The crystal's structure or ground state is in some doubt; see the notes after the results.", "structure": {"cell": {"a": 4.889, "c": 3.982}, "sites": [["Ca", "2e", 0, 0.5, 0.5], ["Pd", "1a", 0, 0, 0], ["Au", "1c", 0.5, 0.5, 0], ["N", "1b", 0, 0, 0.5]], "relaxed_in": "r²SCAN", "starting_structure": "a calculated one from the Alexandria database"}, "values": {"sites": {"Au": {"isomer_shift_mm_per_s": null, "quadrupole_splitting_mm_per_s": -0.61, "Vzz_1e21_V_per_m2": -5.74, "asymmetry": 0, "Vzz_axis": "along c", "contact_hyperfine_field_T": null}}}, "ground_state": {"method": "r²SCAN", "program": "dft", "energy_above_hull_meV_per_atom": 61, "magnetic_order": "antiferromagnetic"}, "notes_on_the_results": {"notes": ["The parameters are for atoms at rest. Velocities are for the γ ray of 77.3 keV. The splitting has the sign of eQVzz, for the ground level's tabulated quadrupole moment Q of +547 mb (Stone, IAEA, INDC(NDS)-0833, 2021).", "At Au the isomer shift comes out as +6.97 mm/s.", "At Au the calculation gives a contact hyperfine field of zero.", "By Löwdin's projections in the DFT code, Au's d orbitals hold 9.75 electrons, and dxy + dx²−y² − (dxz + dyz)/2 − dz² is +0.03, with z along the axis of Vzz. These counts move charge from anions to cations, so they compare only between sites with like neighbours, and to about 0.03 electron. A positive imbalance makes Vzz more positive, but uneven p orbitals, which aren't counted, often outweigh it.", "The isomer shift is against a source in Pt, from the density at the nucleus by a straight line that is fitted to the measured shifts of 12 sites. It misses those by nearly a fifth of their range, so the shift isn't given as a value.", "The remaining notes are on the crystal's structure and ground state.", "Only some starts reach its moments, and DFT often gives such a metal moments that the real one lacks, so this one's may not be real."]}, "run_times": {"this_property": ["r²SCAN single point with electric field gradients (10 atoms, 2,106 k-points, spin-polarised): 43 s on 16 vCPUs (Intel Xeon).", "r²SCAN single point with electric field gradients on a coarser k-mesh as a check (10 atoms, 980 k-points, spin-polarised): 2.8 min on 4 vCPUs (Intel Xeon).", "r²SCAN single point (10 atoms, 448 k-points, spin-polarised): 46 s on 4 vCPUs (AMD EPYC).", "Together these used 26 vCPU-minutes."]}}